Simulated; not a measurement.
{"formula": "Ba2B10O17", "space_group": "P-1", "property": "vacancy", "of": {"defect": "O vacancy", "site": ["O", "2i", 0.3462, 0.3953, 0.4693], "charge": 0}, "method": {"name": "r²SCAN supercell, relaxed in a fixed cell", "program": "dft", "known_error": "In 25 pure metals the vacancy's energy was 0.3 eV from the measured one on average and up to 1.1 eV off, and O's in twelve oxides 0.8 eV and up to 1.9; no alloy or metallic compound was checked, and of magnetic compounds only two oxides, whose O vacancies were 0.3 and 0.9 eV too high."}, "notes": ["It is in a supercell of 116 atoms that repeats every 10.2 Å.", "In the compound the chemical potential of O is at most its element's, and wherever it is lower, the vacancy costs less by as much.", "Only the neutral defect was calculated, though in a crystal with a gap a charged one may cost less.", "An element's sites are numbered in the order in which the structure lists them.", "The remaining notes are on the crystal's structure and ground state.", "The gap in r²SCAN is typically 20 to 30% too narrow, by our tests."], "values": {"formation_energy_with_its_atom_put_in_its_element_eV": 5.5, "the_same_with_no_atom_moved_eV": 6.96, "element_as": "O₂ molecules", "change_of_net_moment_muB": 0.0}, "structure": {"cell": {"a": 6.732, "b": 9.926, "c": 10.116, "alpha": 76.09, "beta": 82.74, "gamma": 72.88}, "sites": [["Ba", "2i", 0.2279, 0.4775, 0.2097], ["Ba", "2i", 0.2477, 0.0219, 0.278], ["B", "2i", 0.0142, 0.7686, 0.4742], ["B", "2i", 0.1356, 0.2497, 0.9798], ["B", "2i", 0.2164, 0.7069, 0.8839], ["B", "2i", 0.2365, 0.5045, 0.5308], ["B", "2i", 0.247, 0.1071, 0.6979], ["B", "2i", 0.2698, 0.9905, 0.9532], ["B", "2i", 0.2727, 0.7991, 0.6299], ["B", "2i", 0.3008, 0.3894, 0.7828], ["B", "2i", 0.3577, 0.2436, 0.4765], ["B", "2i", 0.5038, 0.729, 0.0108], ["O", "2i", 0.0509, 0.1337, 0.6602], ["O", "2i", 0.0706, 0.6654, 0.9774], ["O", "2i", 0.1343, 0.0976, 0.0087], ["O", "2i", 0.121, 0.6242, 0.4482], ["O", "2i", 0.1603, 0.3117, 0.8327], ["O", "2i", 0.1564, 0.7767, 0.7538], ["O", "2i", 0.1668, 0.2311, 0.4301], ["O", "2i", 0.1674, 0.8293, 0.5153], ["O", "2i", 0.2491, 0.498, 0.6675], ["O", "2i", 0.2949, 0.2629, 0.0552], ["O", "2i", 0.3216, 0.0087, 0.8155], ["O", "2i", 0.3642, 0.8659, 0.0396], ["O", "2i", 0.3462, 0.3953, 0.4693], ["O", "2i", 0.3976, 0.1577, 0.6145], ["O", "2i", 0.4157, 0.6702, 0.9194], ["O", "2i", 0.4742, 0.8022, 0.6258], ["O", "2i", 0.469, 0.374, 0.8519]], "relaxed_in": "r²SCAN", "starting_structure": "a measured one from the Crystallography Open Database"}, "ground_state": {"method": "r²SCAN", "program": "dft", "energy_above_hull_meV_per_atom": 0, "magnetic_order": "none"}, "notes_on_the_results": {"notes": ["Of the sites that DFT relaxed, the cheapest is O13.", "Relaxing moves the nearest atoms: 2 B by 0.28 to 0.40 Å inwards. The distances that shorten by 0.4 Å or more, to under 3.6 Å, are 1 B–B from 2.65 to 1.83 Å, 2 B–O from 3.26 to 2.73 Å, 1 B–O from 3.40 to 2.76 Å, 2 B–O from 3.64 to 2.85 Å, 1 B–B from 3.88 to 3.45 Å, 1 O–O from 3.38 to 2.96 Å and 3 more, which may include new bonds. One further O atom moves by 0.7 Å.", "The crystal's gap in r²SCAN is 6.47 eV, and the vacancy leaves 2.0 electrons in it, about 1.2 eV above the valence band.", "A learned potential (PET-OMat) gave DFT its first guesses, and found no other low minimum by pushing the atoms around this vacancy. From the undistorted crystal, DFT reached the same energy. Also relaxed: O6, 0.11 eV higher (its largest move is O's 1.08 Å, its shortest new contact is B–B at 1.80 Å and its highest filled level lies about 0.6 eV above the valence band); O3, 0.13 eV higher (its largest move is O's 0.94 Å, its shortest new contact is B–B at 1.80 Å and its highest filled level lies about 1.1 eV above the valence band); O2, 0.29 eV higher (its largest move is O's 0.56 Å, its shortest new contact is B–B at 1.83 Å and its highest filled level lies about 0.9 eV above the valence band); O5, 0.34 eV higher; O11, 0.35 eV higher; O15, 0.38 eV higher; O9, 0.45 eV higher; O4, 0.47 eV higher; O12, 0.53 eV higher; O14, 0.61 eV higher; O10, 0.63 eV higher; O8, 0.73 eV higher; and 4 more."]}, "run_times": {"this_property": ["The learned potential PET-OMat, relaxations of a supercell with a vacancy (115 atoms, 17 defect positions): 6.5 min on 16 vCPUs (Intel Xeon).", "r²SCAN relaxation in a fixed cell, 37 runs (8 k-points): from 39 s (115 atoms, 7 steps) to 83 s (115 atoms, 13 steps) on 16 vCPUs (AMD EPYC), summing to 34 min.", "r²SCAN single point, 94 runs: from 14 s (58 atoms, 24 k-points) to 62 s (115 atoms, 8 k-points, spin-polarised) on 16 vCPUs (AMD EPYC), summing to 67 min.", "Together these used 29 vCPU-hours.", "Its runs, timed or not, include those on the perfect crystal, but not any shared ones behind its element's energy."]}}